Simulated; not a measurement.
{"formula": "PtSnS", "space_group": "Pca2_1", "property": "electric field gradients and quadrupole couplings", "method": {"name": "r²SCAN", "program": "dft", "known_error": "In our tests on 74 crystals, 83 quadrupole couplings of various elements lay typically 10% from the measured ones, and within 25% four times in five, though small ones can be far off."}, "notes": ["The gradients are for atoms at rest. Vzz is the tensor's principal value of largest size. A coupling is the size of eQVzz/h, for the isotope's tabulated quadrupole moment Q (Stone, IAEA, INDC(NDS)-0833, 2021).", "Spin–orbit coupling is left out, which can move the gradients at and beside Pt and Sn. In our tests it moved some heavy elements' by next to nothing, and Bi's in Bi₂Se₃ by over half."], "structure": {"cell": {"a": 6.166, "b": 6.173, "c": 6.144}, "sites": [["Pt", "4a", 0.0072, 0.2359, 0], ["Sn", "4a", 0.1164, 0.6334, 0.1131], ["S", "4a", 0.1196, 0.1278, 0.3788]], "relaxed_in": "r²SCAN", "starting_structure": "a calculated one from the Open Quantum Materials Database"}, "values": {"sites": {"Pt": {"Vzz_1e21_V_per_m2": null}, "Sn": {"Vzz_1e21_V_per_m2": 20.3, "asymmetry": 0.03}, "S": {"Vzz_1e21_V_per_m2": -1.46, "asymmetry": 0.72, "Vzz_axis": "towards a neighbouring Sn", "isotope": "33S", "quadrupole_coupling_size_MHz": 2.44, "highest_NQR_line_MHz": 1.32}}}, "ground_state": {"method": "r²SCAN", "program": "dft", "energy_above_hull_meV_per_atom": 0, "magnetic_order": "none"}, "notes_on_the_results": {"notes": ["In 10²¹ V/m², Vzz comes out as −2.35 (asymmetry 0.78) at Pt. That isn't given as a value, since it's what is left of large parts that cancel, on which our codes have disagreed.", "By Löwdin's projections, S's p orbital along the axis of Vzz holds 1.49 electrons, and the two across it 1.55 each on average. These counts move charge from anions to cations, so they compare only between sites with like neighbours, and to about 0.03 electron. So small an imbalance says little about the gradient.", "The remaining notes are on the crystal's structure and ground state.", "At its size, the gap in r²SCAN is typically 20 to 40% too narrow, by our tests, and can be under half the real one."]}, "run_times": {"this_property": ["r²SCAN single point with electric field gradients (12 atoms, 200 k-points): 12 s on 4 vCPUs (AMD EPYC).", "r²SCAN single point (12 atoms, 200 k-points): 56 s on 4 vCPUs (AMD EPYC).", "Together these used 4.5 vCPU-minutes."]}}